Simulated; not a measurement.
{"material": "Ca on CdSe(0001)", "family": "semiconductors under one contact", "design": {"semiconductor": "CdSe", "face": "(0001)", "contact": "Ca"}, "name": "Ca on CdSe(0001)", "semiconductor": "CdSe", "semiconductor_face": "(0001)", "contact": "Ca", "contact_structure": "fcc", "contact_space_group": "Fm-3m", "spin": "none, so any magnetic order is left out", "terminating_element": null, "segregated_element": null, "method": "Periodic cells of alternating semiconductor and contact, each with two interfaces and its own orientation of the contact, which takes the strain. The learned potential PET-MAD chose each cell's endings and arrangement. Our DFT code then relaxed all but the semiconductor's middle in r²SCAN (PAW, 480 eV). A barrier joins r²SCAN's Fermi level to the bulk's HSE06 band edges through the electrostatic potential in that middle, with spin–orbit coupling in the valence edge. It is the named face's, and the interface energy is the mean of that face's and the opposite one's. The interface energy is against the bulk semiconductor and the strained contact, whose strain energy is the learned potential's, at the chemical potentials given, which are in the middle of any range that is left free, and against the pure element for any added atoms. That with no reservoir has each cell at the potentials that favour it least, of those that the two crystals allow. A relaxation has settled once its forces are under 0.12 eV/Å and the next step promises under 0.03 eV, or once they are under 0.35 eV/Å and two steps have gained under 0.03 eV.", "check_against_measurements": {"summary": "The calculated electron barriers were compared with 84 published values, for cleanly laid metals and a few silicides on 16 semiconductors, and their difference between two semiconductors under one contact was 0.42 eV off (root mean square), or 0.38 eV without two partly finished cases. Diamond, SiC, GaN and ZnO were then set aside, as their barriers had been 0.6 to 1.2 eV off in separate checks of changing the contact, and on the other eleven it was 0.30 eV off, against 0.58 eV for predicting none, with barriers that were 0.16 eV too low on average, and nearly 0.4 eV on ZnS, ZnTe and CdTe. The difference between two contacts on one III–V crystal was worse than predicting none, and so was that between two nitrides or other such compounds on Si or Ge. On Ge, counting a later comparison, six of the seven contacts that were calculated under 0.35 eV measure 0.49 to 0.60. The ordered alloys, InAs, GaSb, AlSb, AlP, BP, BAs, BeTe, CdSe, the polar faces of CdS, compound contacts on any of these but Si and Ge, hole barriers, interface energies and the effect of changing the face are unchecked.", "properties": {"electron barrier": {"bar": "missed, with an error in a change of 0.42 eV, against a bar of 0.40 and 1.50 for predicting no change, once two partly finished cases are counted", "least_change_taken_as_resolved": "0.45 eV"}}, "failed": {"a barrier's change between two contacts on one III–V crystal": "an error in a change of 0.22 eV, against a bar of 0.40 and 0.17 for predicting no change", "a barrier's change between two nitrides or other such compounds on Si or Ge": "an error in a change of 0.36 eV, against a bar of 0.40 and 0.26 for predicting no change"}}, "notes": ["on this polar face the barrier is rough, as the potential's slope in the semiconductor's middle is followed in a straight line to the face", "every interface is clean and at 0 K; the search lets the outer 3 to 4 Å of each crystal mix, which for a reactive metal can take up most or all of the contact, as that may be only 11 Å thick", "the search is short and can miss the lowest arrangement, and the barriers have no image lowering or band bending", "the k-mesh is shifted to leave out the zone's centre, so states at a band's very edge aren't sampled; a negative barrier means that the Fermi level lies in the band, and its size is rough", "VASP supplied the band edges' small steps from the k-mesh to the true extrema, and the spin–orbit shift", "the search could add or remove outer atoms, so the element that meets the contact needn't be the one that usually ends this face"], "caution": "Some of these results are doubtful; see the notes after them.", "electron_barrier_eV": -0.51, "hole_barrier_eV": 1.92, "hse06_band_gap_eV": 1.41, "interface_energy_J_per_m2": -4.3, "interface_energy_with_no_reservoir_J_per_m2": -3.52, "values_are": "means over the cells", "cells_without_a_result": 0, "barrier_standard_error_eV": 0.42, "barrier_standard_error_is": "from these cells' scatter", "chemical_potentials_against_the_elements_eV": {"Cd": -0.76, "Se": -0.76, "Ca": 0.0}, "cells": [{"contact_face": "(111)", "contact_strains_percent": [-4.4, -4.4], "area_angstrom2": 49.1, "formula": "Ca20Cd20Se27", "electron_barrier_eV": -0.93, "hole_barrier_eV": 2.34, "interface_energy_J_per_m2": -4.23, "rough_electron_barrier_at_the_opposite_face_eV": -0.83, "depth_of_the_deepest_atom_whose_bonding_differs_from_the_bulks_angstrom": 4.4, "k_mesh": [4, 4, 1], "largest_force_eV_per_angstrom": 0.051, "relaxation_settled": true, "thickest_mixed_layer_angstrom": 5.3, "contact_atoms": 20, "contact_atoms_over_3.6_angstrom_from_the_semiconductors": 5, "structure_from_the_learned_potential": {"lattice_angstrom": [[0.0, 7.528, 0.0], [-6.519, -3.764, 0.0], [-1.5, 1.228, 42.005]], "species": ["Se", "Se", "Cd", "Ca", "Ca", "Cd", "Se", "Se", "Ca", "Ca", "Se", "Se", "Se", "Cd", "Cd", "Cd", "Se", "Se", "Se", "Cd", "Cd", "Cd", "Se", "Se", "Se", "Cd", "Cd", "Cd", "Se", "Se", "Se", "Cd", "Cd", "Cd", "Se", "Se", "Se", "Cd", "Cd", "Cd", "Se", "Se", "Se", "Cd", "Cd", "Cd", "Ca", "Se", "Se", "Se", "Ca", "Ca", "Ca", "Se", "Se", "Ca", "Ca", "Ca", "Ca", "Ca", "Ca", "Ca", "Ca", "Ca", "Ca", "Ca", "Ca"], "cartesian_positions_angstrom": [[-6.094, 1.863, -16.562], [-3.002, 4.012, -16.417], [-6.185, -2.208, -15.902], [-1.798, 6.261, -14.868], [-4.288, 2.342, -14.446], [-0.97, 3.231, -13.58], [-3.864, -0.203, -13.211], [-6.286, -3.512, -13.227], [-4.493, -2.314, -11.28], [-2.04, 0.936, -11.284], [-2.27, 3.71, -9.645], [-4.269, -0.045, -9.388], [-6.511, -3.673, -9.372], [-6.574, -1.168, -8.34], [-2.137, 6.17, -8.338], [-4.323, 2.512, -8.354], [-6.519, -1.255, -5.757], [-2.173, 6.273, -5.757], [-4.346, 2.509, -5.757], [-4.346, 0.0, -4.877], [0.0, 0.0, -4.877], [-2.173, 3.764, -4.877], [-4.346, 0.0, -2.212], [0.0, 0.0, -2.212], [-2.173, 3.764, -2.212], [-6.519, -1.255, -1.332], [-2.173, 6.273, -1.332], [-4.346, 2.509, -1.332], [-6.519, -1.255, 1.332], [-2.173, 6.273, 1.332], [-4.346, 2.509, 1.332], [-4.346, 0.0, 2.212], [0.0, 0.0, 2.212], [-2.173, 3.764, 2.212], [-4.346, 0.0, 4.877], [0.0, 0.0, 4.877], [-2.173, 3.764, 4.877], [-6.519, -1.255, 5.757], [-2.173, 6.273, 5.757], [-4.346, 2.509, 5.757], [-6.283, -1.408, 8.47], [-2.423, 6.131, 8.472], [-4.341, 2.781, 8.472], [-0.351, 7.298, 9.387], [-1.81, 3.557, 9.398], [-4.362, 0.404, 9.387], [-4.35, -2.517, 10.592], [-2.199, 3.8, 12.006], [-6.478, 3.756, 12.0], [-4.377, -0.048, 12.001], [-4.335, 2.443, 13.539], [-0.062, 2.511, 13.541], [-2.135, -1.217, 13.543], [-2.185, 1.247, 15.2], [-4.348, 5.008, 15.17], [-3.318, -0.623, 17.164], [0.009, 1.168, 17.147], [-3.212, 3.17, 17.168], [0.008, 5.0, 17.298], [-4.352, 5.002, 20.377], [-1.096, 6.858, 20.359], [-4.353, 1.247, 20.411], [-1.093, 3.108, 20.38], [-5.385, 3.155, 23.666], [-2.233, 4.89, 23.79], [-5.506, -0.62, 23.536], [-2.147, 1.149, 23.463]]}, "structure_relaxed_in_r2scan": {"lattice_angstrom": [[0.0, 7.528, 0.0], [-6.519, -3.764, 0.0], [-1.475, 1.211, 42.025]], "species": ["Se", "Se", "Cd", "Ca", "Ca", "Cd", "Se", "Se", "Ca", "Ca", "Se", "Se", "Se", "Cd", "Cd", "Cd", "Se", "Se", "Se", "Cd", "Cd", "Cd", "Se", "Se", "Se", "Cd", "Cd", "Cd", "Se", "Se", "Se", "Cd", "Cd", "Cd", "Se", "Se", "Se", "Cd", "Cd", "Cd", "Se", "Se", "Se", "Cd", "Cd", "Cd", "Ca", "Se", "Se", "Se", "Ca", "Ca", "Ca", "Se", "Se", "Ca", "Ca", "Ca", "Ca", "Ca", "Ca", "Ca", "Ca", "Ca", "Ca", "Ca", "Ca"], "cartesian_positions_angstrom": [[-6.109, 1.921, -16.559], [-3.06, 4.056, -16.412], [-6.236, -2.124, -15.893], [-1.833, 6.272, -14.889], [-4.271, 2.331, -14.458], [-0.881, 3.206, -13.66], [-3.857, -0.21, -13.19], [-6.295, -3.592, -13.183], [-4.505, -2.335, -11.283], [-2.035, 0.937, -11.289], [-2.275, 3.687, -9.696], [-4.25, -0.062, -9.373], [-6.506, -3.667, -9.347], [-6.584, -1.15, -8.374], [-2.126, 6.148, -8.37], [-4.324, 2.505, -8.391], [-6.519, -1.255, -5.757], [-2.173, 6.273, -5.757], [-4.346, 2.509, -5.757], [-4.346, 0.0, -4.877], [0.0, 0.0, -4.877], [-2.173, 3.764, -4.877], [-4.346, 0.0, -2.212], [0.0, 0.0, -2.212], [-2.173, 3.764, -2.212], [-6.519, -1.255, -1.332], [-2.173, 6.273, -1.332], [-4.346, 2.509, -1.332], [-6.519, -1.255, 1.332], [-2.173, 6.273, 1.332], [-4.346, 2.509, 1.332], [-4.346, 0.0, 2.212], [0.0, 0.0, 2.212], [-2.173, 3.764, 2.212], [-4.346, 0.0, 4.877], [0.0, 0.0, 4.877], [-2.173, 3.764, 4.877], [-6.519, -1.255, 5.757], [-2.173, 6.273, 5.757], [-4.346, 2.509, 5.757], [-6.274, -1.41, 8.459], [-2.422, 6.131, 8.462], [-4.346, 2.781, 8.464], [-0.341, 7.303, 9.359], [-1.815, 3.559, 9.37], [-4.342, 0.394, 9.369], [-4.35, -2.519, 10.586], [-2.198, 3.799, 12.004], [-6.483, 3.749, 12.001], [-4.378, -0.047, 12.009], [-4.335, 2.454, 13.517], [-0.065, 2.503, 13.516], [-2.148, -1.222, 13.531], [-2.182, 1.261, 15.182], [-4.369, 4.992, 15.174], [-3.318, -0.62, 17.16], [-0.01, 1.159, 17.159], [-3.213, 3.151, 17.18], [0.002, 4.987, 17.313], [-4.354, 5.006, 20.41], [-1.098, 6.846, 20.396], [-4.343, 1.259, 20.412], [-1.088, 3.1, 20.403], [-5.372, 3.166, 23.701], [-2.239, 4.909, 23.844], [-5.474, -0.569, 23.56], [-2.138, 1.175, 23.478]]}}, {"contact_face": "(110)", "contact_strains_percent": [-2.4, -4.4], "area_angstrom2": 81.8, "formula": "Ca26Cd35Se44", "electron_barrier_eV": -0.09, "hole_barrier_eV": 1.5, "interface_energy_J_per_m2": -4.36, "rough_electron_barrier_at_the_opposite_face_eV": -0.85, "depth_of_the_deepest_atom_whose_bonding_differs_from_the_bulks_angstrom": 4.6, "k_mesh": [4, 4, 1], "largest_force_eV_per_angstrom": 0.162, "relaxation_settled": false, "thickest_mixed_layer_angstrom": 7.2, "contact_atoms": 26, "contact_atoms_over_3.6_angstrom_from_the_semiconductors": 0, "structure_from_the_learned_potential": {"lattice_angstrom": [[0.0, 7.528, 0.0], [-10.865, -3.764, 0.0], [-2.27, 2.382, 38.47]], "species": ["Se", "Se", "Se", "Ca", "Se", "Se", "Ca", "Ca", "Ca", "Ca", "Ca", "Se", "Se", "Cd", "Cd", "Cd", "Cd", "Cd", "Ca", "Ca", "Se", "Se", "Se", "Se", "Se", "Cd", "Cd", "Cd", "Cd", "Cd", "Se", "Se", "Se", "Se", "Se", "Cd", "Cd", "Cd", "Cd", "Cd", "Se", "Se", "Se", "Se", "Se", "Cd", "Cd", "Cd", "Cd", "Cd", "Se", "Se", "Se", "Se", "Se", "Cd", "Cd", "Cd", "Cd", "Cd", "Se", "Se", "Se", "Se", "Se", "Cd", "Cd", "Cd", "Cd", "Cd", "Se", "Se", "Se", "Se", "Se", "Cd", "Cd", "Cd", "Cd", "Ca", "Cd", "Se", "Ca", "Ca", "Se", "Se", "Ca", "Ca", "Ca", "Se", "Se", "Se", "Se", "Ca", "Ca", "Ca", "Ca", "Ca", "Ca", "Ca", "Ca", "Ca", "Ca", "Ca", "Ca"], "cartesian_positions_angstrom": [[-3.451, 4.093, -18.26], [-1.734, 0.597, -17.177], [-10.978, 0.847, -16.059], [-8.315, -0.168, -15.755], [-7.249, 2.435, -17.082], [-5.583, -1.062, -15.99], [-2.841, 5.494, -15.691], [-10.39, 2.346, -13.624], [-1.168, 1.966, -14.687], [-6.56, 3.961, -14.612], [-4.975, 0.292, -13.528], [-9.283, -2.676, -14.415], [-2.232, -0.474, -13.295], [-3.692, 3.272, -13.341], [-0.512, 3.644, -12.02], [-8.014, 0.588, -12.407], [-5.359, -2.224, -11.839], [-6.009, 2.514, -11.693], [-8.701, -2.308, -11.353], [-2.317, 1.282, -10.984], [-10.84, -3.716, -9.652], [-8.701, -0.035, -9.447], [-4.334, 0.002, -9.471], [-2.171, 3.74, -9.356], [-6.695, 3.844, -9.29], [-10.866, -1.252, -8.358], [-6.523, -1.121, -8.358], [-8.807, 2.448, -8.379], [-2.196, 6.251, -8.384], [-4.417, 2.556, -8.375], [-10.865, -1.255, -5.757], [-6.519, -1.255, -5.757], [-8.692, 2.509, -5.757], [-2.173, 6.273, -5.757], [-4.346, 2.509, -5.757], [-8.692, 0.0, -4.877], [-4.346, 0.0, -4.877], [-6.519, 3.764, -4.877], [0.0, 0.0, -4.877], [-2.173, 3.764, -4.877], [-8.692, 0.0, -2.212], [-4.346, 0.0, -2.212], [-6.519, 3.764, -2.212], [0.0, 0.0, -2.212], [-2.173, 3.764, -2.212], [-10.865, -1.255, -1.332], [-6.519, -1.255, -1.332], [-8.692, 2.509, -1.332], [-2.173, 6.273, -1.332], [-4.346, 2.509, -1.332], [-10.865, -1.255, 1.332], [-6.519, -1.255, 1.332], [-8.692, 2.509, 1.332], [-2.173, 6.273, 1.332], [-4.346, 2.509, 1.332], [-8.692, 0.0, 2.212], [-4.346, 0.0, 2.212], [-6.519, 3.764, 2.212], [0.0, 0.0, 2.212], [-2.173, 3.764, 2.212], [-8.692, 0.0, 4.877], [-4.346, 0.0, 4.877], [-6.519, 3.764, 4.877], [0.0, 0.0, 4.877], [-2.173, 3.764, 4.877], [-10.865, -1.255, 5.757], [-6.519, -1.255, 5.757], [-8.692, 2.509, 5.757], [-2.173, 6.273, 5.757], [-4.346, 2.509, 5.757], [-10.885, -1.27, 8.435], [-6.688, -1.092, 8.396], [-8.559, 2.698, 8.469], [-2.431, 6.121, 8.697], [-3.998, 2.423, 8.374], [-5.847, 4.036, 8.949], [-0.21, -0.119, 8.502], [-4.642, 0.148, 9.417], [-2.1, 3.378, 10.224], [-8.628, -2.366, 10.049], [-9.46, 0.587, 10.172], [-6.151, 4.3, 11.721], [-7.712, 2.015, 12.16], [-2.278, 6.512, 11.631], [-10.388, -3.671, 11.915], [-4.918, 0.434, 12.161], [-3.809, 2.965, 12.942], [-0.086, 2.976, 12.719], [-6.58, -1.405, 13.862], [-2.294, 5.245, 14.18], [-8.882, 0.505, 14.308], [-8.21, 4.293, 15.622], [-1.431, 1.702, 14.916], [-3.334, 7.342, 15.986], [-9.942, -1.07, 16.6], [-2.686, 3.696, 16.648], [-10.622, 2.959, 14.635], [-7.145, 1.706, 16.398], [0.706, 6.773, 18.751], [-6.323, 5.224, 17.655], [-1.34, 2.015, 20.884], [-6.793, 3.919, 21.293], [-4.829, 9.011, 19.002], [-8.509, -0.215, 20.042], [-2.986, 5.544, 19.931]]}, "structure_relaxed_in_r2scan": {"lattice_angstrom": [[0.0, 7.528, 0.0], [-10.865, -3.764, 0.0], [-1.646, 2.407, 38.273]], "species": ["Se", "Se", "Se", "Ca", "Se", "Se", "Ca", "Ca", "Ca", "Ca", "Ca", "Se", "Se", "Cd", "Cd", "Cd", "Cd", "Cd", "Ca", "Ca", "Se", "Se", "Se", "Se", "Se", "Cd", "Cd", "Cd", "Cd", "Cd", "Se", "Se", "Se", "Se", "Se", "Cd", "Cd", "Cd", "Cd", "Cd", "Se", "Se", "Se", "Se", "Se", "Cd", "Cd", "Cd", "Cd", "Cd", "Se", "Se", "Se", "Se", "Se", "Cd", "Cd", "Cd", "Cd", "Cd", "Se", "Se", "Se", "Se", "Se", "Cd", "Cd", "Cd", "Cd", "Cd", "Se", "Se", "Se", "Se", "Se", "Cd", "Cd", "Cd", "Cd", "Ca", "Cd", "Se", "Ca", "Ca", "Se", "Se", "Ca", "Ca", "Ca", "Se", "Se", "Se", "Se", "Ca", "Ca", "Ca", "Ca", "Ca", "Ca", "Ca", "Ca", "Ca", "Ca", "Ca", "Ca"], "cartesian_positions_angstrom": [[-3.784, 4.106, -18.25], [-2.062, 0.528, -17.265], [-11.188, 0.84, -16.212], [-8.492, -0.032, -15.371], [-7.471, 2.289, -17.102], [-5.853, -1.112, -15.758], [-3.106, 5.495, -15.723], [-10.706, 2.624, -13.738], [-1.296, 2.126, -14.806], [-7.023, 3.887, -14.607], [-5.249, -0.357, -12.707], [-9.596, -2.722, -15.394], [-2.472, -0.281, -13.382], [-4.21, 2.748, -13.874], [0.348, 3.401, -12.349], [-8.125, 1.389, -12.408], [-2.507, -3.16, -12.423], [-5.883, 3.346, -11.814], [-8.63, -2.578, -11.044], [-2.081, 1.428, -11.081], [-10.873, -3.722, -9.427], [-8.627, 0.023, -9.524], [-4.299, 0.047, -9.602], [-2.192, 3.778, -9.352], [-6.582, 3.852, -9.152], [-10.81, -1.162, -8.396], [-6.445, -1.089, -8.385], [-8.749, 2.446, -8.383], [-2.223, 6.299, -8.407], [-4.362, 2.5, -8.404], [-10.865, -1.255, -5.757], [-6.519, -1.255, -5.757], [-8.692, 2.509, -5.757], [-2.173, 6.273, -5.757], [-4.346, 2.509, -5.757], [-8.692, 0.0, -4.877], [-4.346, 0.0, -4.877], [-6.519, 3.764, -4.877], [0.0, 0.0, -4.877], [-2.173, 3.764, -4.877], [-8.692, 0.0, -2.212], [-4.346, 0.0, -2.212], [-6.519, 3.764, -2.212], [0.0, 0.0, -2.212], [-2.173, 3.764, -2.212], [-10.865, -1.255, -1.332], [-6.519, -1.255, -1.332], [-8.692, 2.509, -1.332], [-2.173, 6.273, -1.332], [-4.346, 2.509, -1.332], [-10.865, -1.255, 1.332], [-6.519, -1.255, 1.332], [-8.692, 2.509, 1.332], [-2.173, 6.273, 1.332], [-4.346, 2.509, 1.332], [-8.692, 0.0, 2.212], [-4.346, 0.0, 2.212], [-6.519, 3.764, 2.212], [0.0, 0.0, 2.212], [-2.173, 3.764, 2.212], [-8.692, 0.0, 4.877], [-4.346, 0.0, 4.877], [-6.519, 3.764, 4.877], [0.0, 0.0, 4.877], [-2.173, 3.764, 4.877], [-10.865, -1.255, 5.757], [-6.519, -1.255, 5.757], [-8.692, 2.509, 5.757], [-2.173, 6.273, 5.757], [-4.346, 2.509, 5.757], [-11.164, -1.85, 8.282], [-7.019, -0.863, 8.339], [-8.041, 2.695, 8.418], [-3.098, 5.904, 8.481], [-4.126, 2.397, 8.37], [-5.775, 4.337, 8.814], [-0.144, -0.903, 8.236], [-4.846, 0.131, 9.378], [-2.135, 3.31, 9.945], [-8.814, -2.453, 9.794], [-10.178, 0.543, 9.664], [-6.44, 4.211, 11.585], [-7.72, 1.685, 11.251], [-1.971, 6.455, 11.07], [-10.409, -3.485, 11.862], [-4.947, 0.381, 12.199], [-4.037, 3.142, 12.585], [-0.205, 3.055, 12.596], [-6.88, -1.544, 13.701], [-2.083, 5.252, 13.737], [-8.845, 0.629, 14.044], [-8.391, 4.411, 15.845], [-1.319, 1.724, 14.934], [-3.561, 7.45, 14.957], [-10.004, -0.767, 16.517], [-2.939, 3.748, 16.074], [-10.58, 3.07, 14.436], [-6.831, 1.984, 15.684], [1.588, 7.184, 18.505], [-6.073, 5.432, 17.406], [-1.004, 1.843, 20.564], [-6.384, 3.924, 21.416], [-4.788, 9.075, 18.686], [-8.233, -0.148, 20.023], [-2.707, 5.436, 19.607]]}}], "notes_on_the_results": {"notes": ["in cells 1 and 2 the two interfaces together are rich in the semiconductor's anions, as the search could choose among a face's endings and add atoms; a real contact with fewer to draw on could have another barrier", "in cell 2 none of the contact's atoms is clear of the semiconductor's, so the Fermi level is the reacted layer's, which needn't be a metal", "the relaxation of cell 2 stopped before it had settled, so those values aren't a fully relaxed interface's", "at electron barriers under 0.16 eV the Fermi level is inside r²SCAN's own conduction band, whose electrons may hold the barrier up", "in all of its cells the two crystals have mixed, so the interface isn't abrupt: the barrier there is that of the mixed layer found, and not of the contact's own crystal and face, and the interface energy includes the heat of that reaction, as far as this thin cell and short search let it go", "the search could add or remove atoms at the chemical potentials given, as if from a reservoir, and the interface energy includes what that gained; had the two crystals been their only source, with pure elements left over, the same cells would give −3.52 J/m², or less if those elements reacted in turn", "in cell 2 the thin contact has sheared, changed its structure or lost its order, as most atoms in its middle have left its crystal's sites, and the interface energy includes what that gained", "the calculated gap is 0.2 to 0.4 eV narrower than the measured one"]}, "run_times": ["structure search with the learned potential PET-MAD, 2 runs (67 to 105 atoms): 466 to 513 s each on 16 vCPUs (AMD EPYC).", "r²SCAN relaxation in our DFT code, 2 runs (67 to 105 atoms): 79 to 1,107 s each on 16 vCPUs (AMD EPYC).", "r²SCAN single point in our DFT code (67 atoms): 345 s on 16 vCPUs (AMD EPYC).", "r²SCAN single point in our DFT code (105 atoms): 244 s on 16 vCPUs (AMD EPYC)."]}